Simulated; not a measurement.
{"formula": "NbN2F5", "space_group": "Imm2", "property": "refractive index and optical absorption", "method": {"name": "r²SCAN+rVV10 by independent particles, moved to HSE06's gap, without excitons, local fields, phonons or spin–orbit coupling", "program": "dft", "known_error": "In our tests on 54 crystals with direct gaps over 1.2 eV, it missed the refractive index measured below the gap by 3% on average, while Abbe numbers were about a quarter too high, and absorption near the edge was often only half the measured."}, "notes": ["Local fields would lower the index and the absorption most for light polarised perpendicular to its chains.", "The onsets share the error of HSE06's gap. We have no test on such crystals, and in our tests on other compounds of early transition metals HSE06 was usually wider than the measured gap, mostly an edge of absorption, by 0.4 to 1.0 eV.", "The remaining notes are on the crystal's structure and ground state.", "The gap of a halide in r²SCAN+rVV10 is typically 25 to 35% too narrow, by our tests."], "values": {"refractive_index_at_long_wavelengths": 1.52, "electronic_permittivity": 2.3, "refractive_index_at_589_nm": 1.53, "refractive_index_at_589_nm_by_polarisation": {"along a": 1.61, "along b": 1.54, "along c": 1.44}, "birefringence_at_long_wavelengths": 0.165, "birefringence_at_589_nm": 0.174, "abbe_number": 54, "onset_of_direct_absorption_at_1_per_μm_eV": 7.53, "onset_above_band_gap_eV": 0.3, "onset_of_direct_absorption_at_10_per_μm_eV": 7.72, "direct_absorption_at_589_nm_per_μm": 0, "efficiency_of_an_ideal_solar_cell_0.5_μm_thick_by_direct_absorption_percent": 0.0}, "structure": {"cell": {"a": 7.185, "b": 8.498, "c": 4.198}, "sites": [["Nb", "2a", 0, 0, 0], ["N", "4c", 0.4239, 0, 0.4026], ["F", "2a", 0, 0, 0.4517], ["F", "8e", 0.1786, 0.152, 0.912]], "relaxed_in": "r²SCAN+rVV10", "starting_structure": "a calculated one from the Alexandria database"}, "ground_state": {"method": "r²SCAN+rVV10", "program": "dft", "energy_above_hull_meV_per_atom": 61, "magnetic_order": "none"}, "notes_on_the_results": {"notes": ["Every transition is moved up by 1.46 eV, which makes the least direct gap 7.22 eV, as in HSE06. That is also its band gap.", "The transition across r²SCAN+rVV10's least direct gap, at Γ, is weak: its Kane energy 2|p|²/m is 0.02 eV, as a mean over polarisations (0.06 along a, 0.00 along b and 0.00 along c). That is summed over the 2 transitions within about 0.03 eV of the lowest. The first transition at that point whose mean Kane energy is 1 eV or more lies 0.51 eV higher.", "Direct absorption that is under 1 per μm, but can still matter in a thick piece, begins at the least direct gap of 7.22 eV.", "Some polarisation reaches 1 per μm at 7.34 eV, and at 7.77 eV all of them do, a spread of 0.43 eV. By axis, it is first reached at 7.48 eV along a, 7.34 eV along b and 7.77 eV along c. In between, the strongest absorption falls back to 1.5 per μm, at 7.54 eV.", "Up to 14 eV, the mean ε₂, smoothed by 0.1 eV, has 6 peaks, of which the lowest in energy and the most prominent are 5.3 at 8.4 eV, 1.7 at 10.8 eV, 4.8 at 11.9 eV and 3.3 at 12.8 eV."]}, "run_times": {"this_property": ["HSE06 single point with band energies (8 atoms, 45 k-points, bands at 6 k-points): 11 s on 16 vCPUs (AMD EPYC).", "r²SCAN+rVV10 single point with independent-particle optics (8 atoms, 144 k-points, 63 bands, k·p interpolation between the k-points): 34 s on 4 vCPUs (AMD EPYC).", "r²SCAN+rVV10 single point with independent-particle optics (8 atoms, 144 k-points, 1 k-point for the optics, 24 empty bands): 18 s on 4 vCPUs (AMD EPYC).", "Together these used 6.4 vCPU-minutes."]}}